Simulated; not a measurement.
{"formula": "ScPO4", "space_group": "I4_1/amd", "property": "relaxed structure and ground state", "method": {"name": "vdW-DF2", "program": "VASP 6.6.1", "in_general": "The crystal is relaxed with density functional theory in VASP, a plane-wave PAW code, using vdW-DF2, a nonlocal van der Waals functional, with spin. DFT starts from a learned potential's guess (PET-MAD or PET-OMat) where that lies near the starting structure, and from the starting structure too where the guess goes far. A few collinear magnetic orders are tried wherever a moment survives, and the relaxation keeps the starting symmetry unless such an order lowers it. All this is at 0 K, for perfectly ordered crystals, without zero-point energy, spin–orbit coupling or a Hubbard U. VASP gives the energies, forces and stresses, and our own optimiser moves the atoms and the cell, with the stress corrected for the finite cutoff."}, "structure": {"origin_choice": 2, "cell": {"a": 6.706, "c": 5.92}, "sites": [["Sc", "4a", 0, 0.75, 0.125], ["P", "4b", 0, 0.25, 0.375], ["O", "16h", 0, 0.0706, 0.2064]], "relaxed_in": "vdW-DF2", "starting_structure": "a measured one from the Crystallography Open Database", "before_relaxation": {"space_group": "I4_1/amd", "origin_choice": 2, "cell": {"a": 6.589, "c": 5.806}, "sites": [["Sc", "4a", 0, 0.75, 0.125], ["P", "4b", 0, 0.25, 0.375], ["O", "16h", 0, 0.07, 0.2067]]}}, "values": {"volume_Å3_per_atom": 11.09, "density_g_per_cm3": 3.49, "formation_energy_eV_per_atom": -3.043, "band_gap_eV": 4.31, "least_direct_gap_eV": 4.48, "magnetic_order": "none"}, "measured": ["Measured at an unlisted temperature: a = 6.589 Å and c = 5.806 Å (Bernhard et al., American Mineralogist 83, 625, 1998; COD 9001949). The relaxed volume is 5.6% larger. In the measured cell, the relaxed fractional coordinates put every atom within 0.01 Å of its measured place."], "notes_on_the_results": {"notes": ["Relaxed ScPO₄: space group I4_1/amd, 12 atoms in the primitive cell, 11.09 Å³ per atom, 3.49 g/cm³", "Neighbours: Sc has 8 O (4 at 2.20 and 4 at 2.30 Å) [distorted ScO₈ triangular dodecahedron]. P has 4 O at 1.56 Å. O has 1 P at 1.56 Å and 2 Sc at 2.20 and 2.30 Å. The shortest Sc–Sc distance is 3.66 Å.", "Formation energy: −3.043 eV per atom, from hcp Sc (space group P6_3/mmc), black P (space group Cmce; measured enthalpies usually start from red P or else from white P, which lies higher) and O₂ molecules.", "Magnetism: no moments survive from a start with parallel spins.", "Band gap (vdW-DF2): 4.31 eV, indirect, from Γ to a point near k = (0.44, 0.39, 0.5). The least direct gap is 4.48 eV, at Γ. Here k is in the reciprocal axes of the conventional cell."]}, "run_times": {"this_calculation": ["VASP, vdW-DF2 single point, 2 runs (12 atoms): 53 s (32 k-points, spin-polarised, light settings) and 74 s (192 k-points) on 16 vCPUs (AMD EPYC).", "The learned potential PET-OMat, finite-difference Hessian to precondition DFT's relaxation (12 atoms): 9 s on 4 vCPUs (AMD EPYC).", "VASP, vdW-DF2 relaxation (12 atoms, 32 k-points, 5 steps): 2.4 min on 16 vCPUs (AMD EPYC).", "VASP, vdW-DF2 single point with band energies (12 atoms, 4×4×4 k-mesh, bands at 67 k-points): 87 s on 16 vCPUs (AMD EPYC).", "Together these used 96 vCPU-minutes."]}}